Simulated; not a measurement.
{"material": "P2₁3 PtAl(100) on Pm-3m HoHg(100)", "family": "joints between two conductors", "design": {"substrate": "HoHg", "film": "PtAl", "fit": 1}, "method": "One abrupt interface between two stoichiometric slabs in vacuum, at 0 K, with the film strained to the substrate. Indices are on the axes of each space group's standard setting. Each crystal was relaxed beforehand in r²SCAN+rVV10 in VASP. The learned potential PET-MAD ranked its faces and endings, and with D3 chose the arrangement, and but for magnetic metals and some other magnets set the film's thinning and inner displacements and each slab's far face, which DFT holds as they are. r²SCAN+rVV10 in our DFT code (PAW, 480 eV, dipole correction) relaxed up to 6 Å on each side of the interface, and the same atoms of each slab alone, for up to three pairs of endings. The values are those of the pair with the highest work of separation less the cost of its two cuts, which is the potential's less what the bare slabs gain in DFT.", "check_against_measurements": {"summary": "The works were compared with published values for 30 pairs. The 6 pairs of solid elements, whose values rest on estimated surface energies, were 0.27 J/m² off (root mean square), but the 24 of a metal on a carbide, nitride or boride, mostly measured as liquid drops and then raised by 28% (the median by which the solid metals' calculated surface energies exceed their liquids' measured surface tensions), were 1.3 J/m² too high on average, and their differences hardly beat predicting none (1.15 against 1.26 J/m²). The work functions of 41 faces, nearly all of elements, were 0.31 eV off, and 0.11 eV too low on average. Works between other compounds, and the distance, are unchecked. About a fifth of the library was added after this comparison: most of its magnets, ordered alloys and semimetals, every crystal of over 24 atoms, and those with Pr, Nd or a noble gas.", "properties": {"work of separation": {"bar": "missed, with an error in a change of 1.18 J/m², against a bar of 0.45 and 1.44 for predicting no change", "least_change_taken_as_resolved": "1.45 J/m²"}, "contact potential": {"bar": "missed, with an error in a change of 0.41 eV, against a bar of 0.30 and 0.82 for predicting no change", "least_change_taken_as_resolved": "0.45 eV"}}}, "known_limit": "Where our DFT code holds a lanthanide's 4f shell in the core, it uses pslibrary's PAW files with an added f projector. That projector was set by agreement with VASP, so a repeat in VASP isn't wholly independent.", "warnings": ["The 4f electrons of Ho are held in the core, as for a trivalent atom, by pslibrary's PAW files with an added f projector that was set by agreement with VASP.", "Nothing tests how far the two crystals would react in time, or whether this interface could be grown. Other faces, endings or oxygen contents can give very different values."], "substrate": {"formula": "HoHg", "space_group": "Pm-3m", "lattice_lengths_A": [3.66, 3.66, 3.66], "face": "(100)", "cells_in_the_ending": 1, "outer_planes_before_relaxing": "Ho, Hg at 1.8 Å", "on_the_relaxed_bare_face": "each element's outermost atom lies at a depth of 0.0 Å for Ho and 1.5 Å for Hg", "bare_work_function_eV": 3.4}, "film": {"formula": "PtAl", "space_group": "P2_13", "lattice_lengths_A": [4.869, 4.869, 4.869], "face": "(100)", "cells_in_the_ending": 1, "outer_planes_before_relaxing": "PtAl, PtAl at 0.9 Å, PtAl at 2.4 Å", "on_the_relaxed_bare_face": "each element's outermost atom lies at a depth of 0.0 Å for Al and 0.0 Å for Pt", "note": "The lattice lengths are the unstrained crystal's, and the bare levels the strained film's.", "bare_work_function_eV": 4.58}, "fit": "5 cells of PtAl(100) on 9 of HoHg(100), with [02-1] along [010], in 120.6 Å² and 172 atoms; the film is strained by +0.9% and +0.9% in the plane and −0.6% along its normal", "values": {"work_of_separation_J_per_m2": 3.13, "shortest_distance_across_A": 2.66, "contact_potential_eV": 1.18}, "standard_errors": {}, "definitions": {"work_of_separation_J_per_m2": "The energy to part the interface into two relaxed slabs, with the film still strained.", "shortest_distance_across_A": "The shortest distance between an atom of the substrate and one of the film.", "contact_potential_eV": "The film's work function less the substrate's, on the bare faces that join."}, "search": ["the learned potential PET-MAD, with D3's dispersion, relaxed 32 placings of 2 pairs of endings, and has a work of separation of 3.26 J/m² for this one", "HoHg ends, before relaxing and in one cell of its face, in Ho, Hg at 1.8 Å", "PtAl ends, before relaxing and in one cell of its face, in PtAl, PtAl at 0.9 Å, PtAl at 2.4 Å", "PtAl is chiral, and the search may have laid it in either hand", "the potential has no spin, and was given Y in place of Ho"], "other_endings": ["in the same DFT with HoHg ending in Hg, Ho at 1.8 Å, which ranks 1.32 J/m² behind: contact potential +0.20 eV and work of separation 1.90 J/m², with a bare work function of 4.38 eV for HoHg and Al–Hg nearest across (its joined cell's furthest atom, of Ho, moved 1.28 Å; less sure, for a rearranged joined cell)"], "bonding": "shortest distance across 2.66 Å (Pt–Ho, the film's atom first); contacts within 1.17 times their covalent radii and 0.7 Å of both atoms' shortest: Pt–Ho 15.8 per nm² at 2.66–3.43 Å, Al–Ho 13.3 per nm² at 2.84–3.52 Å", "structure": {"cell_A": [[10.98, 0.0, 0.0], [0.0, 10.98, 0.0], [0.0, 0.0, 40.32]], "symbols": "Hg Ho Hg Ho Hg Ho Hg Ho Hg Ho Hg Ho Hg Ho Hg Ho Hg Ho Hg Ho Hg Ho Hg Ho Hg Ho Hg Ho Hg Ho Hg Ho Hg Ho Hg Ho Hg Ho Hg Ho Hg Ho Hg Ho Hg Ho Hg Ho Hg Ho Hg Ho Hg Ho Hg Ho Hg Ho Hg Ho Hg Ho Hg Ho Hg Ho Hg Ho Hg Ho Hg Ho Pt Al Al Pt Pt Al Al Pt Pt Al Al Pt Pt Al Al Pt Pt Al Al Pt Pt Al Al Pt Pt Al Al Pt Pt Al Al Pt Pt Al Al Pt Pt Al Al Pt Pt Al Al Pt Pt Al Al Pt Pt Al Al Pt Pt Al Al Pt Pt Al Al Pt Pt Al Al Pt Pt Al Al Pt Pt Al Al Pt Pt Al Al Pt Pt Al Al Pt Pt Al Al Pt Pt Al Al Pt Pt Al Al Pt Pt Al Al Pt Pt Al Al Pt", "substrate_atoms": 72, "positions_from_the_learned_potential_A": [[1.83, 1.82, 7.37], [10.98, 10.98, 9.05], [1.83, 1.84, 10.93], [0.0, 0.0, 12.81], [1.83, 1.83, 14.64], [10.91, 10.96, 16.36], [1.81, 1.55, 18.2], [0.16, 10.26, 20.18], [1.83, 5.48, 7.37], [10.98, 3.66, 9.05], [1.83, 5.5, 10.93], [0.0, 3.66, 12.81], [1.83, 5.49, 14.64], [10.93, 3.65, 16.68], [1.8, 5.39, 18.56], [0.79, 3.04, 20.6], [1.83, 9.14, 7.37], [10.98, 7.32, 9.05], [1.83, 9.16, 10.93], [0.0, 7.32, 12.81], [1.83, 9.15, 14.64], [0.03, 7.32, 16.58], [1.87, 9.29, 17.91], [10.42, 6.74, 20.36], [5.49, 1.82, 7.37], [3.66, 10.98, 9.05], [5.49, 1.84, 10.93], [3.66, 0.0, 12.81], [5.49, 1.83, 14.64], [3.86, 0.02, 16.53], [5.69, 2.08, 18.67], [3.71, 0.43, 20.41], [5.49, 5.48, 7.37], [3.66, 3.66, 9.05], [5.49, 5.5, 10.93], [3.66, 3.66, 12.81], [5.49, 5.49, 14.64], [3.59, 3.59, 16.69], [5.63, 5.49, 18.17], [4.17, 4.38, 20.56], [5.49, 9.14, 7.37], [3.66, 7.32, 9.05], [5.49, 9.16, 10.93], [3.66, 7.32, 12.81], [5.49, 9.15, 14.64], [3.7, 7.23, 16.52], [5.52, 9.29, 18.55], [3.12, 7.85, 20.08], [9.15, 1.82, 7.37], [7.32, 10.98, 9.05], [9.15, 1.84, 10.93], [7.32, 0.0, 12.81], [9.15, 1.83, 14.64], [7.38, 0.06, 16.68], [9.54, 1.51, 18.58], [7.4, 0.07, 20.48], [9.15, 5.48, 7.37], [7.32, 3.66, 9.05], [9.15, 5.5, 10.93], [7.32, 3.66, 12.81], [9.15, 5.49, 14.64], [7.28, 3.59, 16.42], [8.96, 5.58, 18.03], [8.02, 3.62, 20.07], [9.15, 9.14, 7.37], [7.32, 7.32, 9.05], [9.15, 9.16, 10.93], [7.32, 7.32, 12.81], [9.15, 9.15, 14.64], [7.26, 7.45, 16.44], [8.88, 8.9, 18.61], [6.83, 7.11, 20.48], [2.53, 9.3, 32.9], [10.97, 9.01, 32.95], [1.43, 0.48, 32.25], [1.01, 6.78, 32.15], [3.49, 10.8, 30.56], [1.7, 8.82, 30.61], [4.6, 8.59, 29.74], [0.64, 0.07, 29.72], [2.57, 9.25, 28.22], [10.94, 9.01, 28.21], [1.48, 0.47, 27.33], [1.05, 6.82, 27.3], [3.49, 10.74, 25.78], [1.76, 8.83, 25.77], [4.57, 8.62, 24.84], [0.63, 0.01, 24.91], [2.57, 9.37, 22.4], [0.04, 9.0, 23.22], [1.43, 0.59, 22.58], [1.28, 6.8, 22.37], [4.73, 4.91, 32.9], [2.19, 4.61, 32.95], [3.62, 7.07, 32.25], [3.21, 2.38, 32.15], [5.69, 6.41, 30.56], [3.9, 4.43, 30.61], [6.8, 4.2, 29.74], [2.84, 6.66, 29.72], [4.77, 4.86, 28.22], [2.15, 4.62, 28.21], [3.68, 7.08, 27.35], [3.24, 2.4, 27.32], [5.69, 6.39, 25.83], [3.91, 4.42, 25.82], [6.78, 4.16, 24.95], [2.86, 6.66, 24.96], [4.8, 4.79, 23.42], [2.13, 4.62, 23.34], [3.87, 6.97, 22.69], [3.23, 2.45, 22.46], [9.12, 7.1, 32.9], [6.58, 6.81, 32.95], [8.01, 9.26, 32.25], [7.6, 4.58, 32.15], [10.08, 8.6, 30.56], [8.29, 6.63, 30.61], [0.21, 6.4, 29.74], [7.23, 8.85, 29.72], [9.16, 7.06, 28.22], [6.54, 6.81, 28.21], [8.09, 9.26, 27.32], [7.63, 4.62, 27.32], [10.13, 8.58, 25.75], [8.34, 6.65, 25.8], [0.24, 6.4, 24.84], [7.22, 8.86, 24.93], [9.22, 7.01, 23.28], [6.56, 6.84, 23.49], [8.2, 9.16, 22.58], [7.57, 4.7, 22.48], [0.34, 2.71, 32.9], [8.78, 2.42, 32.95], [10.21, 4.87, 32.25], [9.8, 0.19, 32.15], [1.29, 4.21, 30.56], [10.49, 2.24, 30.61], [2.41, 2.01, 29.74], [9.42, 4.46, 29.72], [0.37, 2.66, 28.22], [8.74, 2.42, 28.21], [10.27, 4.88, 27.33], [9.83, 0.21, 27.31], [1.3, 4.21, 25.81], [10.48, 2.25, 25.84], [2.39, 1.97, 24.94], [9.38, 4.44, 24.93], [0.35, 2.68, 23.47], [8.68, 2.43, 23.3], [10.2, 4.77, 22.55], [9.78, 0.26, 22.4], [6.93, 0.51, 32.9], [4.38, 0.22, 32.95], [5.82, 2.67, 32.25], [5.4, 8.97, 32.15], [7.88, 2.02, 30.56], [6.09, 0.04, 30.61], [8.99, 10.79, 29.74], [5.03, 2.26, 29.72], [6.96, 0.47, 28.22], [4.35, 0.22, 28.21], [5.87, 2.67, 27.32], [5.44, 9.01, 27.31], [7.88, 1.98, 25.8], [6.11, 0.05, 25.81], [9.0, 10.78, 24.88], [5.0, 2.22, 24.9], [6.97, 0.44, 23.34], [4.34, 0.14, 23.39], [5.88, 2.56, 22.45], [5.52, 8.96, 22.28]], "relaxed_positions_A": [[1.83, 1.82, 7.37], [10.98, 10.98, 9.05], [1.83, 1.84, 10.93], [0.0, 0.0, 12.81], [1.83, 1.83, 14.64], [10.92, 10.97, 16.31], [1.84, 1.59, 18.09], [0.16, 10.27, 20.08], [1.83, 5.48, 7.37], [10.98, 3.66, 9.05], [1.83, 5.5, 10.93], [0.0, 3.66, 12.81], [1.83, 5.49, 14.64], [10.93, 3.67, 16.59], [1.85, 5.37, 18.46], [0.82, 3.02, 20.51], [1.83, 9.14, 7.37], [10.98, 7.32, 9.05], [1.83, 9.16, 10.93], [0.0, 7.32, 12.81], [1.83, 9.15, 14.64], [0.02, 7.34, 16.49], [1.87, 9.27, 17.84], [10.45, 6.72, 20.26], [5.49, 1.82, 7.37], [3.66, 10.98, 9.05], [5.49, 1.84, 10.93], [3.66, 0.0, 12.81], [5.49, 1.83, 14.64], [3.85, -0.0, 16.47], [5.7, 2.04, 18.58], [3.72, 0.45, 20.34], [5.49, 5.48, 7.37], [3.66, 3.66, 9.05], [5.49, 5.5, 10.93], [3.66, 3.66, 12.81], [5.49, 5.49, 14.64], [3.61, 3.59, 16.56], [5.56, 5.52, 18.09], [4.18, 4.36, 20.5], [5.49, 9.14, 7.37], [3.66, 7.32, 9.05], [5.49, 9.16, 10.93], [3.66, 7.32, 12.81], [5.49, 9.15, 14.64], [3.7, 7.26, 16.44], [5.53, 9.31, 18.52], [3.14, 7.85, 19.99], [9.15, 1.82, 7.37], [7.32, 10.98, 9.05], [9.15, 1.84, 10.93], [7.32, 0.0, 12.81], [9.15, 1.83, 14.64], [7.39, 0.06, 16.61], [9.5, 1.47, 18.51], [7.41, 0.08, 20.39], [9.15, 5.48, 7.37], [7.32, 3.66, 9.05], [9.15, 5.5, 10.93], [7.32, 3.66, 12.81], [9.15, 5.49, 14.64], [7.27, 3.61, 16.38], [8.98, 5.59, 17.95], [8.04, 3.63, 19.98], [9.15, 9.14, 7.37], [7.32, 7.32, 9.05], [9.15, 9.16, 10.93], [7.32, 7.32, 12.81], [9.15, 9.15, 14.64], [7.27, 7.45, 16.39], [8.89, 8.93, 18.52], [6.86, 7.12, 20.38], [2.51, 9.3, 32.78], [10.95, 9.01, 32.83], [1.41, 0.48, 32.13], [0.99, 6.78, 32.04], [3.47, 10.8, 30.44], [1.68, 8.83, 30.49], [4.58, 8.6, 29.62], [0.62, 0.07, 29.6], [2.55, 9.25, 28.1], [10.91, 9.01, 28.09], [1.45, 0.48, 27.21], [1.03, 6.82, 27.19], [3.48, 10.75, 25.67], [1.76, 8.84, 25.63], [4.56, 8.62, 24.74], [0.61, 0.01, 24.79], [2.63, 9.37, 22.28], [0.06, 8.96, 23.09], [1.44, 0.58, 22.45], [1.31, 6.83, 22.26], [4.71, 4.91, 32.78], [2.17, 4.62, 32.83], [3.6, 7.07, 32.13], [3.19, 2.39, 32.04], [5.67, 6.41, 30.44], [3.88, 4.43, 30.49], [6.78, 4.2, 29.62], [2.82, 6.66, 29.6], [4.75, 4.86, 28.1], [2.13, 4.62, 28.09], [3.66, 7.09, 27.22], [3.23, 2.4, 27.21], [5.69, 6.39, 25.71], [3.89, 4.43, 25.69], [6.77, 4.16, 24.84], [2.83, 6.67, 24.83], [4.8, 4.81, 23.32], [2.11, 4.61, 23.21], [3.89, 7.0, 22.6], [3.24, 2.45, 22.34], [9.1, 7.1, 32.78], [6.56, 6.81, 32.83], [7.99, 9.26, 32.13], [7.58, 4.58, 32.04], [10.06, 8.61, 30.44], [8.27, 6.63, 30.49], [0.19, 6.4, 29.62], [7.21, 8.86, 29.6], [9.14, 7.06, 28.1], [6.52, 6.81, 28.09], [8.06, 9.26, 27.2], [7.62, 4.62, 27.22], [10.13, 8.57, 25.63], [8.34, 6.66, 25.66], [0.22, 6.39, 24.71], [7.2, 8.86, 24.82], [9.22, 6.99, 23.12], [6.57, 6.83, 23.36], [8.22, 9.16, 22.49], [7.53, 4.68, 22.36], [0.32, 2.71, 32.78], [8.75, 2.42, 32.83], [10.19, 4.87, 32.13], [9.78, 0.19, 32.04], [1.27, 4.21, 30.44], [10.47, 2.24, 30.49], [2.39, 2.01, 29.62], [9.4, 4.46, 29.6], [0.35, 2.67, 28.1], [8.72, 2.42, 28.09], [10.24, 4.89, 27.2], [9.8, 0.21, 27.21], [1.29, 4.21, 25.7], [10.46, 2.25, 25.71], [2.37, 1.98, 24.82], [9.36, 4.44, 24.8], [0.34, 2.67, 23.35], [8.67, 2.41, 23.18], [10.17, 4.74, 22.4], [9.78, 0.22, 22.31], [6.91, 0.52, 32.78], [4.36, 0.22, 32.83], [5.8, 2.68, 32.13], [5.38, 8.97, 32.04], [7.86, 2.02, 30.44], [6.07, 0.04, 30.49], [8.97, 10.79, 29.62], [5.01, 2.27, 29.6], [6.94, 0.47, 28.1], [4.33, 0.23, 28.09], [5.84, 2.68, 27.21], [5.42, 9.01, 27.2], [7.87, 1.98, 25.69], [6.1, 0.06, 25.68], [8.98, 10.78, 24.78], [4.99, 2.23, 24.79], [6.95, 0.45, 23.22], [4.33, 0.13, 23.27], [5.88, 2.57, 22.36], [5.56, 8.94, 22.14]], "largest_force_eV_per_A": 0.034}, "run_times": ["structure search with the learned potential PET-MAD and D3 (172 atoms): 209 s on 16 vCPUs (Intel Xeon).", "r²SCAN+rVV10 relaxation of a slab in our DFT code, 2 runs (100 to 172 atoms): 125 to 837 s each on 16 vCPUs (Intel Xeon).", "r²SCAN+rVV10 single point of a slab in our DFT code, 2 runs (172 atoms): 277 to 833 s each on 60 vCPUs (AMD EPYC, Intel Xeon).", "r²SCAN+rVV10 relaxation of a slab in our DFT code (72 atoms): 740 s on 16 vCPUs (Intel Xeon).", "r²SCAN+rVV10 single point of a slab in our DFT code, 2 runs (72 atoms): 567 to 928 s each on 16 vCPUs (AMD EPYC, Intel Xeon).", "r²SCAN+rVV10 single point of a slab in our DFT code (100 atoms): 266 s on 16 vCPUs (Intel Xeon).", "r²SCAN+rVV10 relaxation of a slab in our DFT code, 2 runs (72 to 172 atoms): 148 to 2,175 s each on 16 vCPUs (AMD EPYC, Intel Xeon)."]}